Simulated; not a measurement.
{"formula": "AgCu2SbSe4", "space_group": "I-42m", "property": "surface energy and work function", "of": {"face": "(1 0 1)", "termination": "half a plane of Ag, with Se at 0.59 Å beneath it as cut"}, "method": {"name": "r²SCAN on a slab", "program": "dft", "known_error": "In our r²SCAN tests, work functions were 0.2 eV too low on average and up to 0.7 (37 faces of 16 crystals), and five elements' mean surface energies within 21% of measurement; compounds' are untested."}, "notes": ["The surface stress is rough: in our test on one face of a metal, it went from 0.8 to 1.9 N/m with the mesh and the thickness.", "The cut leaves half of one plane on each side, and a face that ends in a whole plane can have very different values.", "The cut breaks 5.4 Ag–Se (2.64 Å) and 5.4 Cu–Se (2.41 Å) bonds per nm², for the two new faces together.", "The slab is bare and stoichiometric. A learned potential (PET-OMat) chose its cut and starting positions, from which r²SCAN relaxed it. A reconstruction may have been missed, and no other thickness was tried.", "The values leave out spin–orbit coupling.", "The remaining notes are on the crystal's structure and ground state.", "r²SCAN puts Cu's and Ag's filled d levels too high, so such a compound's gap is typically 0.6 to 1.1 eV too narrow, and can close."], "caution": "Some of these results are doubtful; see the notes after them.", "values": {"surface_energy_J_per_m2": 0.31, "work_function_eV": null, "tensile_surface_stress_averaged_over_directions_N_per_m": -0.4, "outer_atoms_move_out_from_slab_middle_A": {"Ag": -1.14}}, "structure": {"cell": {"a": 5.849, "c": 11.297}, "sites": [["Ag", "2a", 0, 0, 0], ["Cu", "4d", 0, 0.5, 0.25], ["Sb", "2b", 0, 0, 0.5], ["Se", "8i", 0.245, 0.245, 0.3594]], "relaxed_in": "r²SCAN", "starting_structure": "a calculated one from the Alexandria database", "slab": {"atoms": 48, "thickness_A": 15.6, "surface_cell": {"a": 5.85, "b": 12.72, "gamma": 90.0}}}, "ground_state": {"method": "r²SCAN", "program": "dft", "energy_above_hull_meV_per_atom": 15, "magnetic_order": "none"}, "notes_on_the_results": {"notes": ["The crystal has next to no gap, but the slab has one of 0.21 eV, and its Fermi level is taken at the middle of that. So its levels are unreliable, and aren't given as values.", "Relaxing moves Ag atoms by up to 1.2 Å, so the values are of a face that has rearranged, and may no longer end as it was cut.", "The atoms of so soft a crystal can stay where the learned potential left them, with forces under the limit, so the outer atoms' moves are unsure.", "Another cut of this face gives 0.36 J/m², as the mean of its two sides."]}, "run_times": {"this_property": ["The learned potential PET-OMat, first guess at the structure, which DFT may not use (8 atoms): 11 s on 4 vCPUs (AMD EPYC).", "The learned potential PET-OMat, screening and relaxations of candidate slabs, 3 runs (at most 112 atoms): from 44 s (1 face) to 3.9 min (13 faces) on 16 vCPUs, summing to 5.7 min.", "r²SCAN relaxation in a fixed cell, 4 runs (cell with vacuum): from 40 s (24 atoms, 49 k-points, 5 steps) to 3.5 min (48 atoms, 21 k-points, 6 steps) on 16 vCPUs (AMD EPYC), summing to 10 min.", "r²SCAN single point, 6 runs: from 53 s (24 atoms, 100 k-points, cell with vacuum) to 2.7 min (48 atoms, 40 k-points, cell with vacuum) on 16 vCPUs (AMD EPYC), summing to 11 min.", "r²SCAN single point, 2 runs (8 atoms): 1.7 min (1,200 k-points) and 3.0 min (1,040 k-points) on 4 vCPUs (AMD EPYC).", "r²SCAN single point with band energies, 2 runs (cell with vacuum): 70 s (24 atoms, 100 k-points, bands at 28 k-points) and 3.4 min (48 atoms, 50 k-points, bands at 18 k-points) on 16 vCPUs (AMD EPYC).", "Together these used 8.6 vCPU-hours.", "These runs were for 4 cuts of its faces together."]}}